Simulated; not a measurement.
{"material": "amorphous Zr₀.₇Ta₀.₃O₂.₁₅ on 4H-SiC", "family": "amorphous insulators on GaN and silicon carbide", "design": {"channel": "4H-SiC", "host": "Zr", "guest": "Ta", "share": 0.3, "nitrogen": 0}, "what": "one cell of amorphous Zr₀.₇Ta₀.₃O₂.₁₅", "formula": "Ta10Zr23O71", "method": "Quenched from the melt with the learned potential PET-MAD, which also gave the vibrations, and relaxed with its cell in r²SCAN (our DFT code). The gap with vibrations is from one snapshot, so its difference from the gap at rest is noisy. A gap is at Γ. It passes over one filled level for every 20 anions, and up to as many empty ones that are spread over fewer than ten atoms. The optical permittivity is from r²SCAN in VASP.", "check_against_measurements": {"summary": "Barriers for holes were compared with 18 photoemission values from three groups, mostly of simple oxides on GaN. A change of insulator within one group's values was 0.63 eV off, against 1.03 eV for predicting no change, but among the metal oxides alone it was hardly better than predicting no change. Barriers for electrons failed the same check (1.6 eV off, no better than no change), and oxynitrides, the interface's own dipole and the other properties are unchecked.", "properties": {"barrier for holes": {"bar": "missed, with an error in a change of 0.63 eV, where 0.5 was allowed and predicting no change gives 1.03", "least_change_taken_as_resolved": "0.65 eV"}}, "failed": {"barrier for electrons": "an error in a change of 1.63 eV, against a bar of 0.50 and 1.60 for predicting no change"}}, "known_limit": "Against 12 measured cases on GaN and SiC, ten of this method's conduction edges were within about 0.8 eV, as often high as low. MgO's was about 3 eV too low, and that of an oxide of Al and Ti 1.5 eV too high. So a change in the barrier for electrons between insulators was no better than predicting none.", "caveats": ["By our own rule, a cell is partly crystallised if its cations' strongest Bragg peak is over half a perfect crystal's. Glassy ones have 0.15 to 0.4 of it, and some lie between.", "The hybrid's gaps of these glasses can miss those of real films by about 2 eV either way. Silica's is 9.9 eV against a measured 8.9 (Afanas'ev and Stesmans, 2000), and MgO's barriers on GaN are 2.3 eV for holes and 0.1 for electrons, against a measured 1.2 and 2.8 (Supardan and colleagues, 2019)."], "quench_ps": 13.8, "partly_crystallised": false, "density_g_cm3": 6.126, "optical_permittivity_zz": 4.396, "gap_ev": {"r2scan": 4.249, "hse06": 5.308, "dielectric_dependent_pbe0": 5.863, "dielectric_dependent_pbe0_with_vibrations": 5.735}, "cations": {"Ta": {"anions_around": 6.0, "median_bond_angstrom": 1.993}, "Zr": {"anions_around": 6.609, "median_bond_angstrom": 2.137}}, "largest_force_left_ev_angstrom": 0.045, "structure_from_learned_potential": {"lattice_angstrom": [[11.148, 0.0, 0.0], [0.0, 11.148, 0.0], [0.0, 0.0, 11.148]], "sites_fractional": [["O", 0.6363, 0.4191, 0.0246], ["O", 0.9688, 0.6682, 0.7248], ["Zr", 0.9127, 0.2835, 0.2467], ["O", 0.1581, 0.9405, 0.7156], ["Ta", 0.4446, 0.9638, 0.3779], ["O", 0.3624, 0.762, 0.1154], ["O", 0.4029, 0.9898, 0.5662], ["O", 0.1788, 0.6556, 0.2383], ["O", 0.3493, 0.8168, 0.3889], ["O", 0.7247, 0.6001, 0.1424], ["O", 0.2296, 0.4922, 0.5906], ["O", 0.8645, 0.2033, 0.6183], ["Zr", 0.9489, 0.9229, 0.2872], ["O", 0.6079, 0.7585, 0.7031], ["O", 0.0888, 0.2995, 0.6442], ["Zr", 0.7002, 0.068, 0.0803], ["Zr", 0.4813, 0.1502, 0.6143], ["O", 0.1358, 0.9007, 0.2979], ["Zr", 0.1905, 0.0595, 0.2158], ["O", 0.4728, 0.5367, 0.6389], ["Zr", 0.9686, 0.6297, 0.8948], ["O", 0.9801, 0.4343, 0.1822], ["Ta", 0.8939, 0.8585, 0.0172], ["Ta", 0.9441, 0.1342, 0.4835], ["O", 0.6316, 0.0556, 0.6774], ["Zr", 0.4743, 0.6793, 0.4934], ["O", 0.3316, 0.1967, 0.1703], ["O", 0.3598, 0.0891, 0.7641], ["O", 0.3852, 0.5104, 0.1544], ["O", 0.0154, 0.1029, 0.3023], ["O", 0.6147, 0.3072, 0.5278], ["O", 0.0804, 0.761, 0.5554], ["O", 0.1132, 0.1899, 0.1025], ["Ta", 0.1999, 0.474, 0.9255], ["O", 0.5249, 0.6575, 0.3007], ["O", 0.6781, 0.1806, 0.9249], ["Zr", 0.7821, 0.1229, 0.7727], ["Ta", 0.6353, 0.2414, 0.3508], ["O", 0.2241, 0.3605, 0.3644], ["O", 0.2511, 0.3184, 0.8262], ["O", 0.8591, 0.1847, 0.106], ["Ta", 0.3626, 0.6496, 0.2358], ["Ta", 0.6942, 0.5818, 0.979], ["O", 0.3078, 0.0572, 0.3523], ["Zr", 0.4309, 0.9035, 0.0378], ["O", 0.2371, 0.3751, 0.0544], ["O", 0.9228, 0.224, 0.8445], ["Zr", 0.3309, 0.9081, 0.7147], ["O", 0.8007, 0.9244, 0.1608], ["O", 0.3324, 0.5399, 0.838], ["O", 0.3201, 0.2481, 0.5951], ["O", 0.5736, 0.8488, 0.4707], ["Zr", 0.3424, 0.406, 0.6929], ["Zr", 0.9217, 0.6302, 0.5218], ["O", 0.7939, 0.1795, 0.374], ["O", 0.7848, 0.5075, 0.641], ["O", 0.9803, 0.4704, 0.5871], ["O", 0.0841, 0.0829, 0.5571], ["O", 0.5183, 0.3716, 0.3131], ["Zr", 0.6708, 0.5327, 0.3043], ["O", 1.0, 0.8294, 0.8823], ["O", 0.9946, 0.2951, 0.4172], ["O", 0.5891, 0.9658, 0.9931], ["Zr", 0.9938, 0.8493, 0.6936], ["Zr", 0.348, 0.3541, 0.2403], ["O", 0.8338, 0.7779, 0.5759], ["O", 0.4907, 0.9431, 0.2207], ["O", 0.1407, 0.1255, 0.8771], ["O", 0.4516, 0.2639, 0.9586], ["O", 0.3758, 0.7462, 0.6408], ["Zr", 0.1712, 0.7466, 0.4029], ["O", 0.8347, 0.5057, 0.8955], ["Ta", 0.5918, 0.325, 0.8938], ["Ta", 0.1196, 0.4055, 0.498], ["O", 0.8386, 0.0122, 0.9379], ["Zr", 0.4781, 0.6684, 0.7957], ["O", 0.1296, 0.6112, 0.9866], ["Zr", 0.9113, 0.3785, 0.7317], ["O", 0.5572, 0.6794, 0.9603], ["O", 0.3264, 0.6074, 0.4093], ["O", 0.8377, 0.5763, 0.3628], ["Zr", 0.2811, 0.1989, 0.9846], ["O", 0.5054, 0.3151, 0.7281], ["O", 0.9746, 0.7544, 0.3537], ["Zr", 0.9923, 0.1255, 0.9873], ["O", 0.2903, 0.0159, 0.0505], ["O", 0.5393, 0.1129, 0.4313], ["O", 0.7984, 0.7294, 0.942], ["O", 0.3963, 0.8293, 0.8649], ["O", 0.7466, 0.3681, 0.2768], ["O", 0.7239, 0.3197, 0.7538], ["O", 0.0194, 0.9662, 0.0934], ["Ta", 0.6313, 0.4435, 0.6352], ["O", 0.6133, 0.1647, 0.2027], ["O", 0.9547, 0.7253, 0.1088], ["Zr", 0.9965, 0.6011, 0.2378], ["O", 0.6006, 0.5055, 0.817], ["O", 0.6213, 0.5549, 0.4852], ["O", 0.0506, 0.4561, 0.8401], ["Zr", 0.6925, 0.8791, 0.6089], ["O", 0.0726, 0.5588, 0.4142], ["O", 0.8505, 0.9656, 0.704], ["Zr", 0.1842, 0.153, 0.6993], ["O", 0.8806, 0.9777, 0.4465]]}, "structure_after_r2scan": {"lattice_angstrom": [[10.963, -0.113, 0.147], [-0.113, 11.323, 0.17], [0.147, 0.17, 11.019]], "sites_fractional": [["O", 0.6055, 0.4088, 0.0301], ["O", 0.006, 0.6692, 0.6888], ["Zr", 0.929, 0.2758, 0.2376], ["O", 0.1405, 0.957, 0.7561], ["Ta", 0.4627, 0.9736, 0.3765], ["O", 0.3978, 0.791, 0.1283], ["O", 0.3994, 0.9816, 0.5585], ["O", 0.1944, 0.6663, 0.2364], ["O", 0.3724, 0.8239, 0.372], ["O", 0.6978, 0.5888, 0.1549], ["O", 0.2245, 0.4709, 0.5883], ["O", 0.8497, 0.1874, 0.6118], ["Zr", 0.9469, 0.8995, 0.291], ["O", 0.6031, 0.7536, 0.6832], ["O", 0.0785, 0.289, 0.6354], ["Zr", 0.6813, 0.0549, 0.1009], ["Zr", 0.4687, 0.1345, 0.6302], ["O", 0.1416, 0.8926, 0.292], ["Zr", 0.1886, 0.0562, 0.2199], ["O", 0.4836, 0.5343, 0.624], ["Zr", 0.9429, 0.6203, 0.8585], ["O", 0.9991, 0.4373, 0.1944], ["Ta", 0.8891, 0.8485, 0.0223], ["Ta", 0.9342, 0.1167, 0.481], ["O", 0.626, 0.047, 0.6827], ["Zr", 0.4943, 0.6957, 0.4983], ["O", 0.3235, 0.2173, 0.1707], ["O", 0.3484, 0.0659, 0.7605], ["O", 0.3929, 0.5318, 0.1538], ["O", 0.0084, 0.0726, 0.3056], ["O", 0.663, 0.3594, 0.5025], ["O", 0.1596, 0.8285, 0.5752], ["O", 0.0923, 0.1961, 0.1178], ["Ta", 0.1818, 0.4784, 0.9104], ["O", 0.5359, 0.6467, 0.3205], ["O", 0.6752, 0.1788, 0.9322], ["Zr", 0.773, 0.1092, 0.7806], ["Ta", 0.6441, 0.2494, 0.3444], ["O", 0.2276, 0.3788, 0.3566], ["O", 0.2379, 0.3276, 0.8226], ["O", 0.8482, 0.176, 0.1104], ["Ta", 0.3754, 0.6661, 0.2422], ["Ta", 0.6753, 0.57, 0.9926], ["O", 0.3206, 0.0548, 0.3384], ["Zr", 0.408, 0.91, 0.9986], ["O", 0.2314, 0.394, 0.0468], ["O", 0.9246, 0.2032, 0.8341], ["Zr", 0.3003, 0.8909, 0.6902], ["O", 0.7962, 0.919, 0.1664], ["O", 0.3195, 0.5448, 0.8239], ["O", 0.3146, 0.2383, 0.6052], ["O", 0.5873, 0.8623, 0.4654], ["Zr", 0.3488, 0.4007, 0.6873], ["Zr", 0.8946, 0.617, 0.5249], ["O", 0.7978, 0.1751, 0.3658], ["O", 0.8056, 0.5228, 0.6843], ["O", 0.9427, 0.4356, 0.544], ["O", 0.0655, 0.0632, 0.573], ["O", 0.5238, 0.3817, 0.3173], ["Zr", 0.6781, 0.5222, 0.3244], ["O", 0.9811, 0.8106, 0.8714], ["O", 0.0158, 0.2651, 0.4058], ["O", 0.5705, 0.9741, 0.9865], ["Zr", 0.0014, 0.8563, 0.6856], ["Zr", 0.3583, 0.3715, 0.2346], ["O", 0.8401, 0.7734, 0.5908], ["O", 0.5543, 0.9777, 0.235], ["O", 0.1393, 0.1382, 0.8931], ["O", 0.4407, 0.2541, 0.9306], ["O", 0.3729, 0.7355, 0.6337], ["Zr", 0.1836, 0.7505, 0.4167], ["O", 0.8186, 0.4997, 0.9265], ["Ta", 0.5927, 0.3201, 0.8911], ["Ta", 0.111, 0.4017, 0.4871], ["O", 0.8267, 1.0, 0.9465], ["Zr", 0.4739, 0.6657, 0.7877], ["O", 0.0897, 0.6037, 0.9719], ["Zr", 0.9153, 0.3536, 0.7132], ["O", 0.5526, 0.68, 0.9483], ["O", 0.3287, 0.6247, 0.4173], ["O", 0.8519, 0.5824, 0.347], ["Zr", 0.2699, 0.2173, 0.9931], ["O", 0.5162, 0.3119, 0.7046], ["O", 0.9902, 0.7561, 0.399], ["Zr", 0.98, 0.1169, 0.9947], ["O", 0.2856, 0.0294, 0.0553], ["O", 0.5413, 0.1331, 0.4446], ["O", 0.7957, 0.7154, 0.9612], ["O", 0.374, 0.8179, 0.8473], ["O", 0.7648, 0.3704, 0.2707], ["O", 0.7278, 0.3186, 0.7529], ["O", 0.0222, 0.9585, 0.0786], ["Ta", 0.6482, 0.4554, 0.6379], ["O", 0.6102, 0.1919, 0.1951], ["O", 0.9486, 0.7498, 0.1553], ["Zr", 0.0145, 0.6009, 0.2434], ["O", 0.591, 0.4969, 0.8179], ["O", 0.6756, 0.5903, 0.5063], ["O", 0.0326, 0.4523, 0.8189], ["Zr", 0.7061, 0.8857, 0.6032], ["O", 0.0788, 0.5671, 0.4277], ["O", 0.8478, 0.961, 0.7104], ["Zr", 0.1711, 0.1456, 0.7104], ["O", 0.8559, 0.9646, 0.4521]]}, "run_times": ["r²SCAN and HSE06 on the channel's crystal in our DFT code (8 atoms): 8 s on 16 vCPUs (Intel Xeon).", "melt, quench and vibrations of the glass with PET-MAD, 6 runs (104 atoms): 2,234 to 3,612 s each on 4 vCPUs (AMD EPYC).", "r²SCAN relaxation of the glass in our DFT code, 6 runs (104 atoms): 154 to 640 s each on 16 vCPUs (AMD EPYC, Intel Xeon).", "levels of the glass in our DFT code, once with HSE06 and twice with dielectric-dependent PBE0, 6 runs (104 atoms): 223 to 588 s each on 16 vCPUs (AMD EPYC, Intel Xeon).", "melt and quench of the insulator on the channel with PET-MAD, 10 runs (265 atoms): 1,071 to 1,588 s each on 16 vCPUs (AMD EPYC, Intel Xeon).", "r²SCAN relaxation of the stack in our DFT code, 10 runs (361 atoms): 168 to 583 s each on 16 vCPUs (Intel Xeon)."]}